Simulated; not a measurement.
{"material": "amorphous SiO₂/largely crystalline HfO₂ with an oxide layer of Sr, at 10.9×10¹⁴ cations/cm²", "family": "thinner and thicker dipole layers between amorphous silica and largely crystalline hafnia", "design": {"dopant": "Sr", "codopant": null, "share": 50, "cations": 12}, "added_cations_1e14_per_cm2": {"Sr": 10.88}, "method": "Learned potentials made this structure. NEP89 quenched the two films, and PET-MAD relaxed them, and then, with every mass set to 25 u, melted the middle of the stack at 5000 K, held it at 3200 K for 4.5 ps, cooled it to 1400 K in 9 ps and then to 100 K, and relaxed it. r²SCAN at 500 eV (PAW, Γ point, dipole correction) then relaxed it for up to 12 steps, towards 0.12 eV/Å. Atoms tagged 0 stayed where the potentials put them, and those tagged 2 moved as one body. The undoped stacks' and crystalline oxides' values were calculated beforehand in the DFT code, with the same PAW files. A threshold shift is the vacuum step of a blank, which is the same stack with a layer of HfO₂, less this stack's. The blank's layer has as many cations as this one. What HSE06 adds to the blank is taken from a blank with eight. No cell was tested for whether bonds still join the silica to the hafnia.", "check_against_measurements": "At this dose the method failed its check. With La, Al and Y, mean shifts from the blank were 0.37 V off, where predicting no shift gives 0.29, though the three came out in the measured order. From the stack with no layer, which wasn't the check's zero, they were 0.20 V off. The measured values were interpolated or scaled from other doses, and the other elements and quantities are unchecked at this one. Measured with Sr alone, in other stacks: the most negative of five caps of unknown dose (Kirsch et al., Applied Physics Letters, 2008), whose shifts were 0.25 to 0.6 V in size (Sivasubramani et al., VLSI Symposium 2007).", "limits": "There is no silicon channel, gate metal or fixed charge, and the layer was put at the interface by hand. The potentials have no explicit long-range electrostatics. PET-MAD's energies favour large dipoles more than r²SCAN's do, so it probably exaggerates differences between layers. The slab's free faces can set its gap. The melt's height is fixed by an assumed volume for each oxide, which the added thickness mostly repeats.", "note": "This is one small glass. Its step scatters from glass to glass by 0.6 to 1.2 V, depending on the layer, so only the mean of many is a prediction. A state's shares are as the DFT code divides it among the atoms, and another division would give other shares.", "zero_of_the_shifts": "The blank only adds HfO₂ to HfO₂, which should shift nothing, yet its vacuum step lies 0.41 ± 0.05 V from that of the stack with no layer, for an unknown cause. So the zero of these shifts is unsure by about that much, and those from the blank were mostly more negative than the measured ones.", "threshold_shift_of_all_cells_V": {"mean": -1.608, "standard_error": 0.092, "cells": 128, "mean_from_the_stack_with_no_layer": -1.198}, "r2SCAN": {"vacuum_step_hafnia_less_silica_eV": -0.453, "slab_gap_eV": 4.126, "highest_filled_state_shares": {"O": 0.95, "Si": 0.0, "Hf": 0.05, "Sr": 0.0}, "lowest_empty_state_shares": {"O": 0.61, "Si": 0.05, "Hf": 0.15, "Sr": 0.19}, "threshold_shift_V": -0.956, "largest_force_left_eV_per_angstrom": 0.063, "dopants": {"Sr": {"effective_coordination_number": 5.72, "oxygen_bond_angstrom": 2.531, "share_of_its_oxygens_on_Si": 0.61, "share_of_its_oxygens_on_Hf": 0.48}}, "Si_O_Si_bridges": 39, "oxygens_on_one_Si": 18, "O_O_bonds": 0}, "structure_from_the_learned_potentials": {"cell_angstrom": [10.5, 10.5, 30.0], "elements": "O O Si O O O O O O O Si O O O Si Si O O Si Si O O Si Si O O Si O Si Si O Si Si Si Si Si O Si Si O Si O Si O O O O O Si O O O O O O Si O O O O O O O Si O O Si O O O O O Hf O O Hf O O O O O Hf Hf Hf O Hf O O O O Hf O O O Hf O O Hf Hf O O O O O O O Hf O O O Hf Hf Hf O O O O O O O O Hf O O O Hf Hf Hf O Hf O Hf O O Hf O O O O Hf Hf Hf O O Sr Sr O Sr O O O O O Sr Sr Sr O Sr O Sr O Sr Sr Sr O Sr O O", "tags": "010111010010110100001001011111000111000000000101000011110111110111111000211212212211112222212211112211211212211121122121221121121222211211221221111111111111111111111111", "positions_angstrom": [[8.918, 8.432, 8.19], [9.426, 9.667, 12.868], [9.775, 1.052, 6.957], [7.634, 9.871, 10.0], [7.958, 7.311, 10.362], [3.25, 9.469, 9.665], [4.837, 8.443, 7.788], [0.155, 8.044, 14.584], [6.283, 1.078, 8.404], [0.777, 1.049, 6.369], [9.245, 8.215, 13.887], [5.702, 6.305, 5.36], [0.296, 0.736, 11.137], [4.964, 6.651, 9.776], [7.134, 6.383, 6.232], [3.042, 8.26, 17.286], [3.78, 4.45, 5.105], [2.109, 9.531, 5.244], [1.842, 8.138, 6.086], [5.511, 2.351, 7.759], [8.916, 7.0, 12.811], [2.535, 3.349, 7.059], [4.111, 5.93, 5.756], [9.599, 4.549, 9.996], [6.579, 3.515, 7.536], [1.42, 8.748, 17.478], [0.31, 1.679, 9.762], [2.041, 4.924, 12.448], [10.409, 9.159, 18.013], [8.61, 8.632, 9.72], [4.159, 5.885, 7.38], [8.142, 3.76, 7.258], [2.794, 3.078, 8.628], [4.252, 10.296, 15.19], [2.941, 4.099, 11.405], [7.998, 6.353, 11.656], [8.94, 2.442, 6.657], [2.239, 0.499, 5.943], [9.228, 8.556, 6.6], [8.087, 7.658, 5.83], [5.133, 6.892, 8.223], [8.111, 5.044, 6.233], [3.501, 2.99, 5.794], [4.367, 2.756, 8.827], [4.866, 2.257, 6.284], [8.55, 4.837, 11.316], [2.849, 6.98, 5.437], [6.418, 6.268, 12.077], [3.508, 9.333, 8.118], [3.264, 0.193, 7.224], [6.653, 6.576, 7.774], [2.259, 8.384, 7.655], [3.831, 7.281, 11.975], [3.228, 2.595, 11.94], [3.137, 0.904, 14.867], [0.089, 9.675, 11.691], [0.204, 7.961, 6.142], [2.543, 4.237, 9.781], [5.606, 0.569, 11.104], [4.484, 4.759, 11.449], [9.391, 9.78, 16.97], [3.853, 9.479, 16.587], [8.663, 4.085, 8.769], [6.8, 0.801, 10.015], [1.452, 9.05, 12.2], [10.335, 3.099, 10.414], [4.926, 6.335, 11.374], [1.804, 1.874, 9.15], [5.796, 0.296, 15.554], [9.102, 10.183, 6.348], [2.8, 1.732, 5.012], [9.939, 0.973, 8.577], [10.258, 8.093, 24.562], [5.187, 2.726, 20.736], [8.461, 2.569, 16.656], [6.757, 2.845, 24.564], [1.531, 5.149, 21.206], [1.51, 4.138, 24.936], [3.258, 1.37, 23.174], [4.94, 7.994, 21.062], [10.256, 9.344, 22.978], [3.258, 2.844, 24.562], [4.904, 1.206, 19.423], [10.254, 9.082, 20.959], [1.189, 1.221, 17.343], [8.409, 6.478, 19.721], [8.508, 1.699, 24.988], [3.258, 6.62, 23.176], [6.759, 6.62, 23.176], [8.506, 9.388, 24.936], [8.508, 5.507, 23.463], [8.49, 10.415, 21.273], [10.258, 6.622, 23.172], [1.506, 1.697, 24.986], [1.532, 1.329, 19.457], [6.722, 5.218, 19.381], [1.49, 0.006, 21.329], [10.247, 3.856, 20.739], [3.258, 8.094, 24.563], [5.007, 1.698, 24.988], [0.022, 10.244, 19.259], [8.523, 7.925, 21.097], [10.257, 1.371, 23.175], [3.19, 2.539, 19.18], [5.2, 3.437, 15.221], [5.008, 6.948, 24.988], [5.069, 6.529, 19.733], [6.757, 9.343, 22.979], [10.257, 4.095, 22.982], [6.509, 10.375, 19.157], [6.763, 9.241, 20.823], [6.605, 2.218, 15.779], [6.759, 8.092, 24.563], [1.482, 8.028, 20.671], [1.519, 4.091, 16.526], [5.003, 4.138, 24.937], [8.504, 4.14, 24.938], [3.637, 7.912, 18.789], [6.758, 1.37, 23.176], [8.406, 2.827, 20.712], [8.51, 6.947, 24.988], [5.008, 0.257, 23.463], [6.757, 7.713, 19.138], [1.476, 2.669, 21.029], [3.257, 4.094, 22.978], [3.175, 3.911, 20.827], [6.79, 3.911, 20.953], [1.506, 0.258, 23.461], [4.996, 5.27, 21.373], [5.007, 5.508, 23.464], [5.007, 9.388, 24.936], [8.506, 0.259, 23.463], [6.757, 4.093, 22.98], [7.288, 1.884, 13.875], [3.165, 9.135, 20.826], [1.506, 9.388, 24.934], [10.496, 2.686, 18.997], [8.468, 5.291, 21.387], [3.258, 9.342, 22.979], [10.258, 2.844, 24.564], [0.103, 2.764, 16.724], [1.507, 5.508, 23.464], [1.506, 6.947, 24.988], [3.596, 5.193, 19.243], [9.321, 2.382, 12.726], [2.402, 7.195, 13.901], [3.219, 0.005, 19.338], [5.878, 2.899, 12.156], [0.044, 5.773, 9.807], [9.881, 5.207, 19.26], [4.375, 9.328, 13.911], [3.012, 6.946, 16.397], [10.084, 8.826, 10.408], [3.881, 3.858, 17.238], [1.834, 7.287, 10.167], [0.876, 10.366, 15.313], [5.04, 0.026, 21.298], [2.48, 3.148, 14.311], [5.714, 2.094, 17.79], [1.431, 6.264, 18.792], [7.688, 1.952, 10.696], [6.697, 9.999, 13.193], [3.369, 0.044, 11.738], [8.443, 1.328, 18.86], [7.916, 8.538, 14.707], [7.024, 9.029, 16.943], [0.253, 2.176, 14.772], [9.809, 7.869, 18.819]]}, "structure_after_r2SCAN": {"cell_angstrom": [10.5, 10.5, 30.0], "elements": "O O Si O O O O O O O Si O O O Si Si O O Si Si O O Si Si O O Si O Si Si O Si Si Si Si Si O Si Si O Si O Si O O O O O Si O O O O O O Si O O O O O O O Si O O Si O O O O O Hf O O Hf O O O O O Hf Hf Hf O Hf O O O O Hf O O O Hf O O Hf Hf O O O O O O O Hf O O O Hf Hf Hf O O O O O O O O Hf O O O Hf Hf Hf O Hf O Hf O O Hf O O O O Hf Hf Hf O O Sr Sr O Sr O O O O O Sr Sr Sr O Sr O Sr O Sr Sr Sr O Sr O O", "tags": "010111010010110100001001011111000111000000000101000011110111110111111000211212212211112222212211112211211212211121122121221121121222211211221221111111111111111111111111", "positions_angstrom": [[8.918, 8.432, 8.19], [9.364, 9.666, 12.824], [9.775, 1.052, 6.957], [7.611, 9.872, 10.012], [7.913, 7.313, 10.326], [3.23, 9.465, 9.658], [4.837, 8.443, 7.788], [0.024, 8.035, 14.567], [6.283, 1.078, 8.404], [0.777, 1.049, 6.369], [9.146, 8.204, 13.818], [5.702, 6.305, 5.36], [0.256, 0.761, 11.122], [4.966, 6.683, 9.774], [7.134, 6.383, 6.232], [2.815, 8.396, 16.992], [3.78, 4.45, 5.105], [2.109, 9.531, 5.244], [1.842, 8.138, 6.086], [5.511, 2.351, 7.759], [8.919, 6.977, 12.732], [2.535, 3.349, 7.059], [4.111, 5.93, 5.756], [9.61, 4.582, 9.964], [6.579, 3.515, 7.536], [1.204, 8.886, 17.129], [0.31, 1.697, 9.75], [1.919, 5.006, 12.292], [10.152, 9.274, 17.584], [8.585, 8.634, 9.712], [4.159, 5.885, 7.38], [8.142, 3.76, 7.258], [2.794, 3.078, 8.628], [4.167, 10.384, 14.926], [2.854, 4.169, 11.297], [7.96, 6.344, 11.61], [8.94, 2.442, 6.657], [2.239, 0.499, 5.943], [9.228, 8.556, 6.6], [8.087, 7.658, 5.83], [5.133, 6.892, 8.223], [8.111, 5.044, 6.233], [3.501, 2.99, 5.794], [4.367, 2.756, 8.827], [4.866, 2.257, 6.284], [8.548, 4.845, 11.268], [2.849, 6.98, 5.437], [6.387, 6.229, 12.042], [3.508, 9.333, 8.118], [3.264, 0.193, 7.224], [6.653, 6.576, 7.774], [2.259, 8.384, 7.655], [3.782, 7.295, 11.957], [3.104, 2.658, 11.798], [3.049, 0.955, 14.497], [0.04, 9.705, 11.67], [0.204, 7.961, 6.142], [2.502, 4.304, 9.673], [5.554, 0.618, 11.032], [4.394, 4.8, 11.39], [9.211, 9.993, 16.526], [3.654, 9.583, 16.283], [8.663, 4.085, 8.769], [6.782, 0.81, 9.99], [1.399, 9.106, 12.215], [10.358, 3.137, 10.37], [4.884, 6.357, 11.364], [1.812, 1.872, 9.154], [5.663, 0.429, 15.378], [9.102, 10.183, 6.348], [2.8, 1.732, 5.012], [9.939, 0.973, 8.577], [9.981, 8.22, 24.146], [4.921, 2.848, 20.378], [8.292, 2.792, 16.34], [6.481, 2.973, 24.149], [1.244, 5.275, 20.784], [1.234, 4.266, 24.521], [2.981, 1.497, 22.759], [4.678, 8.114, 20.712], [9.979, 9.472, 22.563], [2.981, 2.971, 24.147], [4.649, 1.319, 19.08], [9.986, 9.195, 20.561], [1.046, 1.375, 16.992], [8.14, 6.572, 19.28], [8.231, 1.827, 24.573], [2.981, 6.748, 22.761], [6.482, 6.747, 22.761], [8.229, 9.516, 24.521], [8.231, 5.635, 23.048], [8.22, 10.535, 20.852], [9.982, 6.75, 22.757], [1.23, 1.825, 24.571], [1.296, 1.427, 19.091], [6.433, 5.328, 18.951], [1.223, 0.121, 20.916], [9.983, 3.979, 20.344], [2.981, 8.221, 24.148], [4.731, 1.825, 24.572], [-0.244, 10.333, 18.85], [8.285, 8.034, 20.643], [9.98, 1.499, 22.76], [2.951, 2.655, 18.808], [5.033, 3.544, 14.879], [4.732, 7.075, 24.573], [4.795, 6.658, 19.374], [6.48, 9.471, 22.564], [9.98, 4.222, 22.566], [6.251, 10.484, 18.772], [6.502, 9.344, 20.423], [6.44, 2.369, 15.544], [6.482, 8.22, 24.148], [1.183, 8.143, 20.232], [1.309, 4.286, 16.275], [4.727, 4.266, 24.521], [8.228, 4.267, 24.523], [3.369, 8.054, 18.495], [6.481, 1.498, 22.761], [8.139, 2.957, 20.32], [8.233, 7.075, 24.573], [4.731, 0.385, 23.048], [6.468, 7.831, 18.773], [1.217, 2.791, 20.648], [2.981, 4.221, 22.563], [2.891, 4.039, 20.436], [6.52, 4.032, 20.54], [1.23, 0.386, 23.046], [4.735, 5.391, 20.973], [4.731, 5.636, 23.048], [4.73, 9.515, 24.521], [8.23, 0.386, 23.048], [6.481, 4.22, 22.565], [7.171, 1.938, 13.698], [2.887, 9.233, 20.426], [1.229, 9.516, 24.519], [10.239, 2.767, 18.632], [8.189, 5.425, 20.962], [2.981, 9.47, 22.564], [9.981, 2.971, 24.149], [-0.083, 2.918, 16.443], [1.23, 5.636, 23.048], [1.23, 7.075, 24.573], [3.316, 5.335, 18.872], [9.19, 2.526, 12.608], [2.208, 7.156, 13.778], [2.971, 0.114, 18.949], [5.751, 2.932, 12.049], [0.017, 5.826, 9.746], [9.606, 5.293, 18.83], [4.418, 9.405, 13.686], [2.832, 7.043, 16.154], [10.058, 8.836, 10.395], [3.738, 4.028, 16.943], [1.822, 7.31, 10.147], [0.772, 10.489, 15.002], [4.776, 0.152, 20.89], [2.359, 3.214, 14.116], [5.549, 2.278, 17.508], [1.142, 6.333, 18.266], [7.674, 1.963, 10.643], [6.686, 10.075, 13.036], [3.313, 0.106, 11.701], [8.193, 1.432, 18.518], [7.746, 8.467, 14.518], [6.852, 9.096, 16.657], [0.139, 2.295, 14.515], [9.477, 7.957, 18.262]]}, "run_times": ["melt and quench of 2 cells with the learned potential PET-MAD, 64 runs (168 atoms): 3,206 to 5,577 s each on 4 vCPUs (AMD EPYC, Intel Xeon).", "r²SCAN relaxation, 128 runs (168 atoms): 98 to 1,326 s each on 16 vCPUs (AMD EPYC, Intel Xeon).", "HSE06 single point, 4 runs (168 atoms): 426 to 1,154 s each on 16 vCPUs (AMD EPYC, Intel Xeon)."]}